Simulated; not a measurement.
{"formula": "Yb5Si3O12S", "space_group": "P6_3/m", "property": "a calculation that gave no result", "of": {"calculation": "small strains"}, "method": {"name": "small strains, for the crystal as relaxed in r²SCAN", "program": "The DFT code for the ground state"}, "notes": ["The remaining notes are on the crystal's structure and ground state.", "r²SCAN binds trivalent Yb too weakly, by about 0.6 eV for each Yb atom beyond its usual error, and divalent YbCl₂ by 0.4, in our tests against measurement. It also puts Yb's filled 4f levels too high, which narrows the gap of a compound of divalent Yb or closes it.", "r²SCAN can give a metal moments that are too large, or that the real one lacks, and can choose the wrong order."], "caution": "The crystal's structure or ground state is in some doubt; see the notes after the results.", "structure": {"cell": {"a": 9.796, "c": 6.389}, "sites": [["Yb", "4f", "1/3", "2/3", 0.0058], ["Yb", "6h", 0.2619, 0.0364, 0.25], ["Si", "6h", 0.4181, 0.3886, 0.25], ["O", "6h", 0.1543, 0.636, 0.25], ["O", "6h", 0.5299, 0.1415, 0.25], ["O", "12i", 0.0876, 0.358, 0.5481], ["S", "2b", 0, 0, 0]], "relaxed_in": "r²SCAN", "starting_structure": "a measured one from the Crystallography Open Database"}, "ground_state": {"method": "r²SCAN", "program": "dft", "energy_above_hull_meV_per_atom": 0, "magnetic_order": "ferromagnetic", "kind_of_order_is_decided_in_this_method": false}, "notes_on_the_results": {"notes": ["A strained cell's electrons did not reach self-consistency.", "The remaining notes are on the crystal's structure and ground state.", "The magnetic order is undecided, since the lowest states are too close to rank with confidence.", "A distortion to a lower symmetry shifts atoms by up to 0.03 Å, which is averaged out in the structure that is given.", "With an open 4f shell on Yb, the crystal may really have a gap: in our tests r²SCAN left none in NaYbS₂, to which HSE06 gave 2.2 eV."]}, "run_times": {"this_calculation": ["r²SCAN relaxation in a fixed cell for the elastic constants, with its SCF unconverged, 28 runs (42 atoms, 175 k-points, spin-polarised): 19 to 72 min each on 16 vCPUs (Intel Xeon), summing to 16 h."]}}